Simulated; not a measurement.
{"formula": "Ca3Au4Sn4", "space_group": "Immm", "property": "Bader charges", "method": {"name": "r²SCAN, with Bader's analysis of the density", "program": "our DFT code", "known_error": "In our tests on over 100 crystals, our DFT code's and VASP's mean charges of an element differed by 0.01 e in the median, and by about 0.3 e at most, in perchlorates, where our DFT code's match a calculation with all the electrons."}, "notes": ["Sites are numbered by element in the order of the structure's list, and are given only where an element's atoms differ by 0.05 e or more.", "A Bader charge is not an oxidation state: in a salt it's usually smaller, and in an alloy it also counts how the atoms share the space.", "Our own script averages the atoms' charges, and gives any maximum of the density on a bond between two like atoms of a non-metal or metalloid to those atoms.", "Electrons between the atoms, as in an electride, count as an atom's unless the density has a maximum there.", "The values leave out spin–orbit coupling."], "structure": {"cell": {"a": 4.358, "b": 7.746, "c": 15.641}, "sites": [["Ca", "2a", 0, 0, 0], ["Ca", "4j", 0.5, 0, 0.3798], ["Au", "4h", 0, 0.1825, 0.5], ["Au", "4i", 0, 0, 0.2228], ["Sn", "8l", 0, 0.3014, 0.336]], "relaxed_in": "r²SCAN", "starting_structure": "a calculated one from the Alexandria database"}, "values": {"mean_charges_e": {"Ca": 1.43, "Au": -1.26, "Sn": 0.18}, "charges_of_unlike_sites_e": {"Ca1": 1.47, "Ca2": 1.41, "Au1": -1.32, "Au2": -1.2}, "mean_basin_volumes_Å3": {"Ca": 14.6, "Au": 30.0, "Sn": 25.0}}, "ground_state": {"method": "r²SCAN", "program": "our DFT code", "energy_above_hull_meV_per_atom": 82, "magnetic_order": "none"}, "run_times": {"this_property": ["Our DFT code, r²SCAN single point with Bader charges (11 atoms, 384 k-points): 20 s on 16 vCPUs (AMD EPYC)."]}}